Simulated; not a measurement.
{"material": "amorphous Hf₆₅Ta₃₅ oxide", "family": "optical oxide films and glasses", "design": {"base": "Hf", "second": "Ta", "second_percent": 35, "third": null, "third_percent": 0, "fourth": null, "fourth_percent": 0}, "nominal_atomic_percent": {"Hf": 20.47, "O": 68.5, "Ta": 11.02}, "method": "The learned potential PET-MAD-S 1.6 cooled 6 melts of about 100 atoms (starting temperature 4400 to 4500 K) at 96 to 99 K/ps, with its pressure corrected to DFT's, to 45% of their starting temperature, and then to 300 K in a few ps. r²SCAN+rVV10 then relaxed each glass's atoms and volume at 0 K. Springs kept the hot anions from pairing. So fast a quench leaves more disorder than a real glass has, and the composition may really crystallise or unmix. VASP then calculated the cells in r²SCAN+rVV10 at one k-point, without spin. A cell counts as relaxed if no force is over 0.15 eV/Å. A learned potential proposes how the ions follow a strain or a field, and directions in which it slides are pinned. That can leave one cell's modulus a fifth too high. The moduli are Voigt's averages, an upper bound. Neighbours are counted within 1.32 times the cation's usual distance to its three nearest anions, and their means are over the cations. The mean bond length averages each kind of bond's median. The formation energy is from the elements' crystals and molecules, whose runs had their own cutoff and k-meshes, with no correction. The electrons' responses are plain r²SCAN's. The spectrum is of independent electrons on a finer mesh, with the empty bands raised by HSE06's shift. Tauc's line is fitted where α is 30,000 to 200,000 per cm, and no gap is given where it ends well below the cells' lowest transitions. The index is at 633 nm, from ε∞ in a finite field, with that spectrum's dispersion.", "check_against_measurements": {"summary": "Against measurements on dense films and bulk glasses of oxides and oxynitrides, this method's mean error, and its root-mean-square error in a change, were: density 1% low and 5% (45 cases); Young's modulus 18% low and 21% (29 cases); index 1% high and 3% (34 cases); dielectric constant κ 3% low and 37% (76 cases); Tauc gap 13% low and 23% (31 cases, and 1 with no value). Over amorphous materials of all sorts, they were 1% high and 2% for 50 bond lengths, and 1% high and 13% for 53 coordination numbers. No formation energy or thermal conductivity was compared.", "properties": {"density": {"bar": "met", "least_change_taken_as_resolved": "12%"}, "Young's modulus": {"bar": "missed, with an error in a change of 21% (23% among films), against a bar of 11% and 64% for predicting no change", "least_change_taken_as_resolved": "26%"}, "refractive index": {"bar": "missed, with an error in a change of 4.1% among films, against a bar of 3.5% and 19% for predicting no change", "least_change_taken_as_resolved": "7%"}, "dielectric constant κ": {"bar": "missed, with an error in a change of 37% (45% among films), against a bar of 15% and 90% for predicting no change", "least_change_taken_as_resolved": "57%"}, "Tauc gap": {"bar": "missed, with an error in a change of 23%, against a bar of 9% and 39% for predicting no change", "least_change_taken_as_resolved": "26%"}, "mean bond length": {"bar": "missed, with an error in a change of 2.7% among films, against a bar of 2% and 22% for predicting no change", "least_change_taken_as_resolved": "4%"}, "mean coordination number": {"bar": "missed, with an error in a change of 13% (15% among films), against a bar of 10% and 69% for predicting no change", "least_change_taken_as_resolved": "17%"}}}, "density_g_per_cm3": {"mean": 8.997, "standard_error": 0.094, "cells": 6}, "youngs_modulus_gpa": {"mean": 134.207, "standard_error": 3.02, "cells": 6}, "refractive_index": {"mean": 2.119, "standard_error": 0.017, "cells": 4}, "static_dielectric_constant": {"mean": 18.941, "standard_error": 0.691, "cells": 4}, "tauc_gap_ev": {"mean": 4.797, "standard_error": 0.079, "cells": 4}, "mean_coordination": {"mean": 6.249, "standard_error": 0.069, "cells": 6}, "mean_bond_length_angstrom": {"mean": 2.069, "standard_error": 0.001, "cells": 6}, "formation_energy_ev_per_atom": {"mean": -3.466, "standard_error": 0.008, "cells": 6}, "reuss_lower_bound_on_youngs_modulus_gpa": 115.437, "neighbours": {"Hf": {"O": {"number": 6.39, "median_distance_angstrom": 2.106}}, "O": {"Hf": {"number": 1.912, "median_distance_angstrom": 2.106}, "Ta": {"number": 0.961, "median_distance_angstrom": 1.995}}, "Ta": {"O": {"number": 5.985, "median_distance_angstrom": 1.995}}}, "spectrum": {"note": "Near and below the gap it includes the defect states that so fast a quench leaves.", "photon_energy_ev": [3.8, 4.3, 4.8, 5.3, 5.8, 6.3, 6.8, 7.3, 7.8], "epsilon_2": [0.0, 0.0, 0.007, 0.358, 1.228, 2.677, 3.823, 4.784, 5.179]}, "notes_on_the_results": {"remarks": ["HSE06's highest filled and lowest empty levels at Γ, which may be a defect's, lie 4.84, 4.93, 4.79, 4.96 eV apart in the cells. It puts the six levels on each side of the gap 1.09 eV further apart, on average, than r²SCAN does.", "Tauc's line is fitted to the cells' mean r²SCAN spectrum of independent electrons, raised by that much, where α is 30,000 to 200,000 cm⁻¹. α first reaches 10,000 cm⁻¹ at 5.05 eV and 100,000 cm⁻¹ at 5.65 eV.", "The cells' own indices are 2.143, 2.106, 2.148, 2.077, and those cells' mean density is 8.940 g/cm³."]}, "run_times": ["melt and quench on the learned potential PET-MAD-S 1.6 (with VASP's single points, to correct its pressure), 4 runs (98 to 102 atoms): 7,473 to 9,599 s each on 4 vCPUs (AMD EPYC).", "r²SCAN+rVV10 relaxation in VASP, 6 runs (98 to 102 atoms): 290 to 548 s each on 16 vCPUs (AMD EPYC, Intel Xeon).", "r²SCAN response to a field in VASP, 4 runs (98 to 102 atoms): 936 to 1,709 s each on 16 vCPUs (AMD EPYC, Intel Xeon).", "r²SCAN+rVV10 force constants in VASP, 4 runs (98 to 102 atoms): 491 to 828 s each on 16 vCPUs (AMD EPYC, Intel Xeon).", "r²SCAN+rVV10 elastic constants in VASP, 6 runs (98 to 102 atoms): 798 to 1,495 s each on 16 vCPUs (AMD EPYC).", "HSE06 levels in VASP, 4 runs (98 to 102 atoms): 180 to 216 s each on 16 vCPUs (AMD EPYC, Intel Xeon).", "r²SCAN optical spectrum in VASP, 4 runs (98 to 102 atoms): 458 to 877 s each on 16 vCPUs (AMD EPYC, Intel Xeon).", "melt and quench on the learned potential PET-MAD-S 1.6, 2 runs (102 atoms): 5,418 to 5,987 s each on 4 vCPUs (Intel Xeon)."]}